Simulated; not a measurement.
{"kind": "the pinning of a ferroelectric domain wall by a point defect", "material": "AlN", "phase": "wurtzite (P6₃mc), whose non-polar parent has flat hexagonal layers. That phase is assumed, and needn't be the stable one, nor switch in practice", "condition": "on its own relaxed lattice", "wall": "180° wall on (21-30), an IDB* with a kink every 2½ cells, whose step moves those kinks", "defect": "O in place of N, with a charge of +1", "site": "at (0.667, 0.333, 0) of the non-polar parent's cell", "method": "Plane-wave PAW DFT at 0 K, with no applied field and no zero-point energy, in our DFT code, whose builds are named with the runs below. The main method is r²SCAN+rVV10, on whose forces the structures were relaxed. The periodic cell has 216 sites and two walls, and is 27 Å long. Its vectors are held at the clean cell's, midway through a step. The defect repeats every 8.2 Å along the wall, one to 82 Å², and every energy is for that area. A uniform background balances its charge, with no correction. Its images make a charged sheet, whose field can attract a wall that is more polarisable than a domain. One wall was put at 8 places, 1.0 Å apart. At each, the defect began on its own site, wherever the switching had carried that, and its diffusion wasn't searched. Deep in a domain the defect lies 8.5 Å or more from either wall. Each time DFT relaxed it, the learned potential PET-MAD then relaxed 11 shaken copies, and DFT tried the lowest other forms that it found, and those from the wall's other places, if any. A wall's stated distance leaves out any slide or lean of under a fifth of a step. At its lowest place, the host's moves and any empty site count from a clean cell whose wall lies only about there, which can shift them by 0.1 Å or more. A climbing elastic band joins each place to the next. It began on the clean wall's path, and on another too where PET-MAD found a lower one from other orders of the moving rows. The values in r²SCAN, PBEsol, LDA and HSE06 are single points on the main method's structures, stretched to each one's own lattice, which tend to agree better than separate relaxations would. Our DFT code's energies are on a shifted 2×2×1 k-mesh, at a cutoff of 540 eV (510 in HSE06). Its search for lower electronic states was on for each of those points, which were closed shells, without spin.", "numerical_checks": "For 55 cases in AlN, GaN and ZnO, a cell of 1.5 or 2 times the area, with longer columns, changed 54 bindings by 0.012 eV on average (7% of their mean size, and 0.15 eV at most, though some under 0.04 eV rose by half or more), and one by 0.22 eV, or 46% (GaN's N vacancy with a charge of +3, which took another form in the wider cell). But the barrier through the defect, less the clean wall's, fell in 46 of the 47 that have one, on average by about 100% of its mean size, and in nine enough to change its sign. For three defects in PbTiO₃, at 2.25 times the area, those two changes were 27% and 87%. For six at HfO₂'s Pbca wall, at twice the area, they were 7% and 104%, and for a charged vacancy the second changed sign. At another of HfO₂'s (010) walls three bindings fell by 8 to 38%, most for a charged vacancy that had held the wall partway through a step. So barriers, and such bindings, hold only for the cell that is named. Other walls of fluorites, and the niobates, hadn't been compared so. In 16 cases VASP's bindings on the same structures differed by 4% on average. Three times as many shaken copies changed none of 15 defects in AlN, HfO₂ and PbTiO₃ by over 1 meV, but shakes can miss a lower form altogether. Only fluorites can have had such starts, and the method says if they did. ", "series": ["The 180° wall on (21-30), an IDB* with a kink every 2½ cells, whose step moves those kinks, in AlN, on its own relaxed lattice, with a defect at (0.667, 0.333, 0) of the non-polar parent's cell, in a supercell of 216 sites, changing the defect", "The 180° wall on (21-30), an IDB* with a kink every 2½ cells, whose step moves those kinks, in AlN, with O in place of N, with a charge of +1, at (0.667, 0.333, 0) of the non-polar parent's cell, changing the biaxial strain", "The 180° wall on (21-30), an IDB* with a kink every 2½ cells, whose step moves those kinks, in AlN, with O in place of N, with a charge of +1, at (0.667, 0.333, 0) of the non-polar parent's cell, changing the cell's width"], "lab_check": "No measured barrier or binding energy was found, nor any directly measured wall energy, so those are unchecked. The main method met five of six marks on walls' structure and gap, which were set beforehand. At GaN's (10-10) wall one domain's Ga layers lie 7.5 pm along c from the other's N layers, against a measured 8 ± 1 (7% less), and the wall expands by 4.7 pm, against 0 ± 4, which is the miss (1.7% of the planes' spacing; Labat et al., doi:10.1021/acsnano.5b03857). That plane is lower than (11-20), as is seen. The gap there is unchanged within 0.4%, where luminescence suggests a fall of 0.55% (arXiv:1607.04036). That met its mark only barely, so small changes of a gap shouldn't be trusted. In GaN with 31% Sc, the steps between facing columns are 2% larger for the metals, and 15% smaller for N, than those imaged in a film that its authors modelled at that share (arXiv:2312.08645).", "frame": "The wall lies in the xy plane, with the domain A above it and B below, and a step moves it upwards, so that B grows. From the non-polar parent, A's cations are shifted against its anions towards +x, and B's towards −x, and at a 90° wall both towards +z as well. A row is a line of atoms along x.", "meanings": "The binding energy is how far the lowest of the wall's places lies below the defect deep in the domain that it prefers. It's about zero or negative for a defect that repels the wall. The highest climb is the largest rise from any place to a later one as the wall passes, where steps beyond those calculated are taken to have the clean barrier.", "binding_energy_eV": {"r²SCAN+rVV10": 0.141, "r²SCAN": 0.14, "PBEsol": 0.136, "LDA": 0.138, "HSE06": 0.145}, "energy_deep_in_B_less_that_deep_in_A_eV": {"r²SCAN+rVV10": 0.0, "r²SCAN": 0.0, "PBEsol": 0.0, "LDA": 0.0, "HSE06": 0.0}, "clean_wall's_barrier_eV": {"r²SCAN+rVV10": 1.025, "r²SCAN": 1.027, "PBEsol": 0.94, "LDA": 0.976, "HSE06": 1.011}, "barrier_of_the_step_through_the_defect_upwards_and_downwards_eV": {"r²SCAN+rVV10": [0.859, 0.857], "r²SCAN": [0.871, 0.869], "PBEsol": [0.783, 0.781], "LDA": [0.815, 0.813], "HSE06": [0.851, 0.849]}, "highest_climb_to_pass_the_defect_upwards_and_downwards_eV": {"r²SCAN+rVV10": [1.166, 1.234], "r²SCAN": [1.168, 1.237], "PBEsol": [1.076, 1.136], "LDA": [1.115, 1.175], "HSE06": [1.156, 1.222]}, "agreement": "The methods agree on the sign of the defect's binding energy to the wall, and span 6% of the largest value. The methods agree on the sign of the barrier of the step through the defect, as the mean of its two directions, less the clean wall's, and span 6% of the largest value. The methods agree on the sign of the highest climb to pass the defect, in the harder direction, less the clean wall's barrier, and span 7% of the largest value.", "as_the_wall_passes": {"states": ["defect deep in A", "wall 3.7 Å below the defect", "top of band 1", "wall 2.7 Å below the defect", "top of band 2", "wall 1.7 Å below the defect", "top of band 3", "wall 0.7 Å below the defect", "top of band 4", "wall 0.3 Å above the defect", "top of band 5", "wall 1.4 Å above the defect", "top of band 6", "wall 2.4 Å above the defect", "top of band 7", "wall 3.4 Å above the defect", "defect deep in B"], "energies_eV": {"r²SCAN+rVV10": [0.0, -0.005, 1.041, 0.044, 1.093, 0.055, 1.009, -0.109, 0.75, -0.107, 0.891, -0.141, 0.971, 0.027, 1.014, -0.028, 0.0], "r²SCAN": [0.0, -0.005, 1.044, 0.045, 1.097, 0.056, 1.015, -0.108, 0.763, -0.106, 0.894, -0.14, 0.977, 0.027, 1.017, -0.028, 0.0], "PBEsol": [0.0, -0.005, 0.956, 0.039, 1.0, 0.048, 0.918, -0.109, 0.674, -0.107, 0.81, -0.136, 0.883, 0.024, 0.931, -0.024, 0.0], "LDA": [0.0, -0.005, 0.992, 0.04, 1.037, 0.049, 0.951, -0.11, 0.705, -0.108, 0.845, -0.138, 0.917, 0.024, 0.968, -0.024, 0.0], "HSE06": [0.0, -0.005, 1.029, 0.043, 1.078, 0.053, 0.997, -0.114, 0.737, -0.112, 0.874, -0.145, 0.959, 0.026, 1.002, -0.026, 0.0]}}, "in_r²SCAN+rVV10": {"clean_wall_energy_mJ_per_m2": 292, "single_domain": {"lattice_Å": {"a": 3.104, "c": 4.973}, "change_of_polarisation_as_the_wall_passes_by_Berry_phases_µC_per_cm2": 269.7}, "deep_in_A": {"O in place of N": {"distances_to_the_nearest_counter_ions_Å": [1.95, 1.95, 1.95, 1.97, 3.11], "Bader_charge": -1.8}, "furthest_move_of_a_host_atom": "Al, by 0.07 Å"}, "deep_in_B": {"O in place of N": {"distances_to_the_nearest_counter_ions_Å": [1.95, 1.95, 1.95, 1.97, 3.11], "Bader_charge": -1.8}, "furthest_move_of_a_host_atom": "Al, by 0.07 Å"}, "at_the_lowest_of_the_wall's_places": {"O in place of N": {"distances_to_the_nearest_counter_ions_Å": [1.91, 1.92, 1.94, 2.02, 3.12], "Bader_charge": -1.79}, "furthest_move_of_a_host_atom": "Al, by 0.12 Å"}}, "from_the_last_filled_level_to_the_first_empty_one_on_the_k-mesh_deep_in_A_deep_in_B_and_at_the_lowest_place_eV": {"about": "The charged sheet bends the bands across this cell, which can narrow these by 1 eV or more, and in a squat cell its images can widen them. So they're neither the crystal's gap nor a lone defect's level.", "r²SCAN+rVV10": [4.95, 4.96, 4.87], "HSE06": [5.71, 5.71, 5.63], "with_the_walls_and_no_defect": {"r²SCAN+rVV10": 5.59, "HSE06": 6.35}}, "structure_in_r²SCAN+rVV10": {"about": "The atoms within 3.9 Å of the defect at the lowest of the wall's places, in Å from it.", "atoms": ["O 0.000 0.000 0.000", "Al -0.615 -1.786 -0.309", "Al -0.611 1.215 -1.356", "Al 0.099 0.625 1.836", "Al 2.018 0.005 0.013", "N 1.975 0.592 1.764", "N -2.478 -1.728 -0.300", "N -2.478 1.176 -1.304", "N 2.465 1.188 -1.321", "N 2.467 -1.750 -0.303", "N -0.006 0.589 -2.994", "N -0.008 -2.325 -1.984", "N -0.014 -2.905 1.027", "N -0.004 2.929 -0.970", "Al -3.117 0.001 0.000", "N -0.490 2.337 2.104", "N -0.507 -0.576 3.095", "N -2.975 0.598 1.768", "Al -0.601 -1.167 -3.364", "Al 1.893 -2.340 -2.013", "Al 1.893 0.593 -3.031", "Al 1.890 2.950 -0.979", "Al 1.904 -2.939 1.037", "Al 0.082 -2.329 2.824", "Al -0.594 3.567 0.693"]}, "run_times": ["r²SCAN+rVV10 relaxation of the unit cell in our DFT code, with starts or steps proposed by the learned potential PET-MAD, and its Berry phases (4 atoms): 26 s on 8 vCPUs (AMD EPYC).", "r²SCAN+rVV10 relaxations and elastic bands of a clean wall in our DFT code, with starts or steps proposed by the learned potential PET-MAD (108 atoms): 710 s on 8 vCPUs (AMD EPYC).", "r²SCAN+rVV10 single points in our DFT code, with a search for lower electronic states, 3 runs (108 to 216 atoms): 142 to 888 s each on 8 vCPUs (AMD EPYC).", "r²SCAN+rVV10 relaxations and elastic bands of the clean wall in the defect's cell, in our DFT code, with starts or steps proposed by the learned potential PET-MAD (216 atoms): 2,170 s on 16 vCPUs (AMD EPYC).", "r²SCAN+rVV10 relaxations of the defect with the wall at one place, in our DFT code, with starts or steps proposed by the learned potential PET-MAD, 10 runs (216 atoms): 118 to 178 s each on 8 vCPUs (AMD EPYC).", "r²SCAN+rVV10 relaxations in our DFT code, where the defect's forms at the wall's places differed, from each other's: 5 s on 8 vCPUs (AMD EPYC).", "r²SCAN+rVV10 elastic bands of one step of the wall, in our DFT code, with starts or steps proposed by the learned potential PET-MAD, 7 runs (216 atoms): 665 to 1,404 s each on 8 vCPUs (AMD EPYC).", "r²SCAN relaxation of the unit cell in our DFT code, with starts or steps proposed by the learned potential PET-MAD, and its Berry phases (4 atoms): 22 s on 8 vCPUs (AMD EPYC).", "r²SCAN single points in our DFT code, with a search for lower electronic states, 2 runs (216 atoms): 356 to 656 s each on 8 vCPUs (AMD EPYC).", "PBEsol relaxation of the unit cell in our DFT code, with starts or steps proposed by the learned potential PET-MAD, and its Berry phases (4 atoms): 20 s on 8 vCPUs (AMD EPYC).", "PBEsol single points in our DFT code, with a search for lower electronic states, 2 runs (216 atoms): 223 to 413 s each on 8 vCPUs (AMD EPYC).", "LDA relaxation of the unit cell in our DFT code, with starts or steps proposed by the learned potential PET-MAD, and its Berry phases (4 atoms): 17 s on 8 vCPUs (AMD EPYC).", "LDA single points in our DFT code, with a search for lower electronic states, 2 runs (216 atoms): 212 to 444 s each on 8 vCPUs (AMD EPYC).", "HSE06 relaxation of the unit cell in our DFT code, with starts or steps proposed by the learned potential PET-MAD (4 atoms): 19 s on 8 vCPUs (AMD EPYC).", "HSE06 single points in our DFT code, with a search for lower electronic states, 2 runs (216 atoms): 95 to 193 s each on one H200."]}